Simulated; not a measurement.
{"formula": "CaP4O11", "space_group": "Cmce", "property": "point defect", "of": {"defect": "Ca vacancy"}, "method": {"name": "r²SCAN supercell at one k-point, searched from several starting structures in PBEsol, corrected for its size, and set against HSE06's band edges", "program": "VASP 6.6.1, with our DFT code for the band edges and the permittivity, and pydefect 0.10.1 for the correction"}, "notes": ["Charges from +2 to −2 were calculated, in a supercell of 128 atoms whose images lie 12.2 Å apart. There, at one mean-value k-point, away from Γ, VASP relaxed 44 defect structures with PBEsol, and then, with r²SCAN, the best at each charge that the defect held. A relaxation stops, often at its first step in the second functional, once it is predicted to gain under 4 meV more in the first or 8 meV in the second, and that gain is counted. One that runs out of steps may have up to 50 meV left. The size correction (after Kumagai and Oba) uses a static permittivity of 3.9 to 5.7 by axis.", "Only the nearest neighbours are listed, so longer bonds may be left out.", "The remaining notes are on the crystal's structure and ground state.", "The gap in r²SCAN is typically 20 to 30% too narrow, by our tests."], "caution": "Some of these results are doubtful; see the notes after them.", "structure": {"cell": {"a": 12.715, "b": 12.182, "c": 12.708}, "sites": [["Ca", "8f", 0, 0.2335, 0.0281], ["P", "8d", 0.1792, 0, 0], ["P", "8f", 0, 0.094, 0.2876], ["P", "16g", 0.1736, 0.0619, 0.6622], ["O", "8e", 0.25, 0.3905, 0.25], ["O", "8f", 0, 0.1339, 0.3969], ["O", "8f", 0, 0.1667, 0.1958], ["O", "16g", 0.0979, 0.0096, 0.2697], ["O", "16g", 0.1251, 0.1047, 0.9788], ["O", "16g", 0.1266, 0.1502, 0.601], ["O", "16g", 0.2386, 0.0238, 0.403]], "relaxed_in": "r²SCAN", "starting_structure": "a calculated one from the Materials Project"}, "values": {"stable_charges": null, "transition_levels": null, "formation_energy_with_fermi_level_at_valence_band_top_eV": null, "formation_energy_with_fermi_level_in_mid_gap_eV": null}, "ground_state": {"method": "r²SCAN", "program": "our DFT code", "energy_above_hull_meV_per_atom": 0, "magnetic_order": "none"}, "notes_on_the_results": {"notes": ["The band edges are HSE06's, by our DFT code, 7.4 eV apart. Aligned by the mean electrostatic potential, HSE06's valence-band top lies 0.85 eV below r²SCAN's, and its conduction-band bottom 0.32 eV above r²SCAN's, whose gap is 6.23 eV with the supercell's settings. Unless it is said below, a deep level stays put while those edges move, so its depth changes by that edge's shift.", "The defect's levels aren't settled, since at a charge of +2 and −1 a run didn't finish or didn't settle.", "The study goes on without counting those runs of the defect, so none of the numbers below is settled. As the Fermi level rises through the gap, the defect's charge goes from +1 to −1, then −2. (+1/−1) isn't settled: it comes out 0.89 eV above the valence-band top and 6.51 eV below the conduction-band bottom, but would move towards the trapped hole's level by as much as that one is too deep, divided by its change of charge. The crossing (+1/−2) doesn't depend on that, and lies 1.76 eV above the valence-band top. (−1/−2) lies 3.48 eV above the valence-band top and 3.92 eV below the conduction-band bottom: its hole traps itself on a single O (one with 1 P neighbour). That comes from the closed shell's own orbital, counted from the band edge, which avoids the self-interaction that spreads such a carrier. This level moves with that edge, so HSE06's shift is no part of its depth.", "At a charge of −2, its 6 nearest O (at first 2.28 to 2.34 Å away) move by up to 0.5 Å outwards. At a charge of +1, with one unpaired electron and 58% of the atoms' spin on two O, one O atom nearby moves 1.3 Å, and then has 1 O at 1.47 Å and 1 P at 1.62 Å, while 4 other O atoms move 0.8 to 1.2 Å. At a charge of −1 the defect has the trapped hole. 81% of its orbital is on one O, with 14% on another O nearby. The first O's bond to P, of 1.45 Å, lengthens by 0.09 Å.", "Formation energy, not settled: 1.91 eV with the Fermi level in mid-gap (4.04 eV at the valence-band top and −5.50 eV at the conduction-band bottom), under the conditions of growth that favour the defect most, with a chemical potential, counted from the element at 0 K, of −8.93 eV for Ca, in equilibrium with O₂ gas at 1000 K and 1 bar and solid P₂O₅ from the Materials Project. Under the conditions that favour it least, it costs 2.66 eV more. Where the energy is below zero, the defect would form until it had moved the Fermi level.", "At a charge of −1 the defect can capture an electron from the conduction-band bottom, which frees 3.92 eV. Its luminescence isn't settled, since its levels aren't, so these numbers are only for information. The atoms then move, by 3.2 amu^½ Å in mass-weighted distance, and give 1.59 eV to phonons, so the emission peaks at 2.33 eV. Of that relaxation, 0.36 eV is the correction for the cell's size, mostly for the ions' polarisation beyond it. The motion and its forces are only those within the cell. By the forces that set off that motion, the phonons' mean energy is 102 meV, and so the Huang–Rhys factor is 16. That makes the band 0.95 eV wide at half its height in the cold, and 0.97 eV at 300 K. The two states' parabolas cross 0.86 eV up, which is the classical barrier to capture without light. Any error in HSE06's gap passes into these energies.", "At a charge of +2, 0 and −1 at least one starting structure didn't settle, or rearranged the whole cell, and is left out. At a charge of 0 or above, the vacancy's holes can bond the anions around it in many ways. So further starting structures brought those anions together, or moved one towards the empty site. The most promising new structures, if any, were also relaxed in r²SCAN, and count where it finds them clearly lower. A still lower one isn't ruled out."], "on_the_method": {"known_error": "This sort of defect wasn't checked systematically, but donors' levels deeper than 0.1 eV were 0.4 eV from measured ones on average, and anion vacancies' 0.6 eV; formation energies were 0.5 eV off for Schottky and Frenkel pairs, nearly all in halides, and a like calculation of neutral oxygen vacancies was 0.8 eV off."}}, "run_times": {"this_property": ["Our DFT code, r²SCAN single point (64 atoms, 16 k-points): 17 s on 16 vCPUs (Intel Xeon).", "Our DFT code, HSE06 single point with band energies (64 atoms, 8 k-points, bands at 1 k-point): 4.5 min on 32 vCPUs (Intel Xeon).", "Our DFT code, r²SCAN single point with band energies (64 atoms, 32 k-points, bands at 4 k-points): 11 s on 16 vCPUs (AMD EPYC).", "Our DFT code, r²SCAN DFPT Γ-point phonons, permittivity and Born charges with their ground state (64 atoms, 16 k-points, further k-points of its own for the field's response): 9.6 min on 16 vCPUs (Intel Xeon).", "pydefect, finite-size charge corrections, 37 runs: 2 to 5 s each on 4 vCPUs, summing to 97 s.", "Its runs, timed or not, include those on the perfect crystal, and any on an element, but not those behind its hull of competing phases."]}}